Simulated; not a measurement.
{"formula": "CoRh4Zn2Sn", "space_group": "P4/mmm", "property": "magnetocrystalline anisotropy and orbital moments", "method": {"name": "r²SCAN with spin–orbit coupling, in the projected form, by second variation, summed by tetrahedra", "program": "dft", "known_error": "On 20 ferromagnetic metals in our tests, given their measured structures and orders, it had the measured easy direction for 16 and the anisotropy constant within a factor of two for 10, but another order can reverse its sign. r²SCAN has no unique form for spins that can tilt. On 60 random magnets with small cells, in the DFT code but with smearing, older PAW data and coarser k-meshes, the spin–orbit part in its multicollinear form, which we trust less, differed from the projected form's by a median of 21%, and had the other sign for 6. In the projected form, second variation came within 10% of self-consistent runs for 56 of the 58 of those that had both."}, "notes": ["The anisotropy field is 2K/M, the magnetic hardness is √(K/μ₀M²), and the bound on the energy product is for a coercivity as large as that field.", "The anisotropy is for 0 K, and includes the dipolar energy. We haven't tested the orbital moments against measurements.", "The remaining notes are on the crystal's structure and ground state.", "r²SCAN puts the magnetic metals Cr, Fe and Co too low in energy beside many of their compounds, so one that has been made can seem unstable, most of all where that element is among its competing phases.", "r²SCAN can give a metal moments that are too large, or that the real one lacks, and can choose the wrong order."], "caution": "Some of these results are doubtful; see the notes after them.", "values": {"anisotropy_constant_MJ_per_m3": 0.27, "anisotropy_energy_meV_per_magnetic_atom": 0.19, "easy_axis": "c", "direction_is_clear_of_the_k_point_error": true, "anisotropy_field_T": 1.9, "magnetic_hardness_parameter": 1.66, "bound_on_the_energy_product_kJ_per_m3": 24, "spin_magnetisation_T": 0.35, "orbital_moments_μB": {"spins along c": {"Co": 0.092, "Rh": 0.016}, "spins along a": {"Co": 0.099, "Rh": 0.011}}}, "structure": {"cell": {"a": 4.305, "c": 6.042}, "sites": [["Co", "1a", 0, 0, 0], ["Rh", "4i", 0, 0.5, 0.2421], ["Zn", "1b", 0, 0, 0.5], ["Zn", "1c", 0.5, 0.5, 0], ["Sn", "1d", 0.5, 0.5, 0.5]], "relaxed_in": "r²SCAN", "starting_structure": "a calculated one from the Open Quantum Materials Database"}, "ground_state": {"method": "r²SCAN", "program": "dft", "energy_above_hull_meV_per_atom": 53, "magnetic_order": "ferromagnetic"}, "notes_on_the_results": {"notes": ["Spin–orbit coupling is added to the collinear state by second variation. In r²SCAN the spin moments within atomic spheres are Co 2.37, Rh 0.30 μB. The magnetic atoms are taken to be those of Co.", "The easy axis is c. Spins at right angles to it, along a, cost 0.187 meV per magnetic atom more, so K = 0.267 MJ/m³, to within about 0.023 from the k-points and how they are summed.", "In meV per magnetic atom, the energy along a less that along c is made of +0.200 from spin–orbit coupling in second variation with smearing, −0.005 from removing the smearing and −0.008 from the dipolar fields between the atoms (without a sample's shape). Half the change in each element's spin–orbit energy is Co −0.625, Rh +0.771, Zn +0.027, Sn −0.007. That splits what two elements cause together equally between them, and would add up to the first part if second order were exact.", "Orbital moments are means over a site's atoms, projected on orthogonalised (Löwdin) atomic orbitals, in second variation, and positive where parallel to the atom's spin.", "The elements' parts nearly cancel, so second variation may be far off a self-consistent result.", "The dipolar part is summed over the spin density of the run without spin–orbit coupling. It leaves out each atom's field on itself, taking an atom to be all the points that lie nearest to it.", "In its projected form, r²SCAN sees the spin density only along the direction that is being tested, so a tilt of the spins away from that direction has no exchange field.", "By the DFT code's own check, the state without spin–orbit coupling may be unstable. No lower one was sought, and it could have another anisotropy.", "The finest k-mesh has 3,456 points. The directions' energies are summed on it by tetrahedra, which have no smearing but converge more slowly with the k-mesh. The density, the spin and orbital moments and the elements' shares have a Gaussian smearing of 0.1 eV. The PAW data and the cutoff, of 561 eV, are the defaults of the DFT code."]}, "run_times": {"this_property": ["r²SCAN single point (8 atoms, 432 k-points, spin-polarised): 20 s on 4 vCPUs (Intel Xeon).", "NumPy and SciPy, dipolar sum over the spin density: 3 s on 4 vCPUs (Intel Xeon).", "r²SCAN single point with force-theorem magnetic anisotropy, continued from the converged state (8 atoms, 432 k-points, 3,456-point k-mesh for the non-self-consistent bands, spin-polarised): 2.5 min on 4 vCPUs (Intel Xeon).", "Together these used 11 vCPU-minutes."]}}